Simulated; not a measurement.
{"formula": "BiSe2", "space_group": "C2/m", "property": "point defect", "of": {"defect": "I on Se's site", "site": ["Se", "4i", 0.351, 0, 0.3911]}, "method": {"name": "r²SCAN+rVV10 supercell at one k-point, searched from several starting structures in PBEsol, corrected for its size, and set against HSE06's band edges", "program": "VASP 6.6.1, with our DFT code for the band edges and the permittivity, and pydefect 0.10.1 for the correction"}, "notes": ["Charges from +1 to −1 were calculated, in a supercell of 48 atoms whose images lie 11.5 Å apart. There, at one mean-value k-point, away from Γ, VASP relaxed eleven defect structures with PBEsol, and then, with r²SCAN+rVV10, the best at each charge that the defect held. A relaxation stops, often at its first step in the second functional, once it is predicted to gain under 4 meV more in the first or 8 meV in the second, and that gain is counted. One that runs out of steps may have up to 50 meV left. The size correction (after Kumagai and Oba) uses a static permittivity of 13 to 93 by axis. Of two sites it is on the one that is lowest at a charge of +1, by 0.40 eV in PBEsol. Its other charges were started only there, and on another site its levels may differ.", "I₂ is taken as no richer than at 1000 K and 1 bar, and all else is at 0 K.", "Only the nearest neighbours are listed, so longer bonds may be left out.", "The remaining notes are on the crystal's structure and ground state.", "The ground state's two gaps alone don't show whether spin–orbit coupling has inverted the bands.", "Without spin–orbit coupling, the gap in r²SCAN+rVV10 of a compound of Pb, Bi or Po can be far wider than the real one, as it is in PbTe and Bi₂Te₃.", "With spin–orbit coupling a gap in r²SCAN+rVV10 is usually too narrow, unless the bands are inverted, so it needn't be nearer the real one than the gap without."], "caution": "Some of these results are doubtful; see the notes after them.", "values": {"host_band_gap_eV": 1.03, "stable_charges": [1, 0], "transition_levels": [{"charges": "+1/0", "above_valence_band_eV": 1.03, "below_conduction_band_eV": 0.0, "kind": "shallow donor"}], "formation_energy_with_fermi_level_at_valence_band_top_eV": {"+1": 0.64, "0": 1.67}, "formation_energy_with_fermi_level_in_mid_gap_eV": 1.16, "growth_for_these_energies": {"favours_the_defect": "most", "chemical_potentials_from_elements_at_0_K_eV": {"I": -1.06, "Se": 0.0}, "in_equilibrium_with": ["the phases into which the crystal would decompose, in its place", "I₂ gas at 1000 K and 1 bar", "elemental Se"]}}, "structure": {"cell": {"a": 11.213, "b": 4.103, "c": 8.035, "beta": 107.4}, "sites": [["Bi", "4i", 0.1013, 0, 0.3275], ["Se", "4i", 0.351, 0, 0.3911], ["Se", "4i", 0.3903, 0, 0.9299]], "relaxed_in": "r²SCAN+rVV10", "starting_structure": "a calculated one from the Alexandria database"}, "ground_state": {"method": "r²SCAN+rVV10", "program": "our DFT code", "energy_above_hull_meV_per_atom": 37, "magnetic_order": "none"}, "notes_on_the_results": {"notes": ["Aligned by the mean electrostatic potential, HSE06's valence-band top lies 0.18 eV below r²SCAN+rVV10's, and its conduction-band bottom 0.08 eV above r²SCAN+rVV10's, whose gap is 0.77 eV with the supercell's settings. These values leave out spin–orbit coupling, which narrows the ground state's gap by 0.50 eV. Unless it is said below, a deep level stays put while those edges move, so its depth changes by that edge's shift.", "The level (+1/0) is shallow: no deeper state of its electron was found by a search that began in PBEsol, and a hydrogen-like model with a calculated band mass of 0.19 free-electron masses binds it by under 0.01 eV.", "At a charge of +1, it has 5 Bi at 3.07 to 3.70 Å and 4 Se at 3.47 to 3.66 Å, where Se had 5 Bi at 2.69 to 3.64 Å and 3 Se at 3.28 to 3.86 Å, and lies 0.3 Å off the site.", "These energies put the crystal 37 meV per atom above its competing phases of other formulas, so it is taken as level with them, which narrows the chemical potentials' range or fixes them.", "At a charge of −1 the extra electrons spread widely from each of the search's usual starting structures that settled in PBEsol, whose conduction band lies too low. So four distorted starting structures were relaxed again at a k-point where that band lies 0.34 eV higher. None gave a settled structure with those electrons localised in the gap. A DX centre isn't ruled out.", "The remaining notes are on the crystal's structure and ground state.", "The crystal's relaxation moved far from the starting structure.", "The crystal's relaxation began in space group P-1 with 6 atoms in the primitive cell, and ended within 0.03 Å of the higher symmetry of space group C2/m.", "Another structure of this formula, one from the Materials Project in space group C2/m too but with its atoms arranged differently, lies 22 meV per atom below the crystal."], "on_the_method": {"known_error": "Twenty donors' levels were 0.15 eV from measured ones on average, but the seven deeper than 0.1 eV were 0.4 off and the worst 1.4; formation energies were 0.5 eV off for Schottky and Frenkel pairs, nearly all in halides, and a like calculation of neutral oxygen vacancies was 0.8 eV off."}}, "run_times": {"this_property": ["Our DFT code, r²SCAN single point, 2 runs (6 atoms): 9 s (64 k-points) and 16 s (216 k-points) on 4 vCPUs (AMD EPYC).", "Our DFT code, r²SCAN single point with band energies (6 atoms, 160 k-points, bands at 371 k-points): 13 s on 16 vCPUs (AMD EPYC).", "Our DFT code, r²SCAN single point with band energies, 4 runs (6 atoms, 160 k-points): from 15 s (bands at 45 k-points) to 19 s (bands at 15 k-points) on 4 vCPUs (AMD EPYC), summing to 71 s.", "Our DFT code, HSE06 single point with band energies (6 atoms, 105 k-points, bands at 8 k-points): 3.0 min on 16 vCPUs (AMD EPYC).", "Our DFT code, r²SCAN single point with band energies (6 atoms, 120 k-points, bands at 4 k-points): 11 s on 4 vCPUs (AMD EPYC).", "Our DFT code, r²SCAN DFPT Γ-point phonons, permittivity and Born charges with their ground state (6 atoms, 160 k-points, 972-point k-mesh for the density and further k-points of its own for the field's response): 88 s on 16 vCPUs (AMD EPYC).", "pydefect, finite-size charge corrections, 10 runs: 2 to 3 s each on 4 vCPUs, summing to 24 s.", "Its runs, timed or not, include those on the perfect crystal, and any on an element, but not those behind its hull of competing phases."]}}